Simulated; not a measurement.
{"formula": "BaAl4Se7", "space_group": "Pc", "property": "relaxed structure and ground state", "method": {"name": "LDA", "program": "dft", "in_general": "The crystal is relaxed with density functional theory in a plane-wave PAW code, using LDA, the local density approximation, with spin. DFT starts from a learned potential's guess (PET-MAD or PET-OMat) where that lies near the starting structure, and from the starting structure too where the guess goes far. A few collinear magnetic orders are tried wherever a moment survives, and the relaxation keeps the starting symmetry unless such an order lowers it. All this is at 0 K, for perfectly ordered crystals, without zero-point energy, spin–orbit coupling, a Hubbard U or long-range dispersion forces.", "caveats": ["Its PAW files were made for PBE, and in tests two programs' LDA formation energies typically differed by 0.01 eV per atom, and by 0.02 in oxides."]}, "values": {"volume_Å3_per_atom": 24.91, "density_g_per_cm3": 4.43, "formation_energy_eV_per_atom": -1.09, "band_gap_eV": 2.39, "least_direct_gap_eV": 2.39, "magnetic_order": "none"}, "structure": {"cell": {"a": 7.547, "b": 6.422, "c": 14.439, "beta": 121.33}, "sites": [["Ba", "2a", 0, 0.1564, 0], ["Al", "2a", 0.0751, 0.34, 0.3219], ["Al", "2a", 0.3294, 0.138, 0.8215], ["Al", "2a", 0.5612, 0.3312, 0.3065], ["Al", "2a", 0.5693, 0.4937, 0.0463], ["Se", "2a", -0.0025, -0.0087, 0.2698], ["Se", "2a", 0.2425, 0.3903, 0.5087], ["Se", "2a", 0.2382, 0.4856, 0.7386], ["Se", "2a", 0.4645, 0.0071, 0.2204], ["Se", "2a", 0.5697, 0.1369, 0.0093], ["Se", "2a", 0.7519, 0.4695, 0.7446], ["Se", "2a", 0.7888, 0.3431, 0.4955]], "relaxed_in": "LDA", "starting_structure": "a measured one from the Crystallography Open Database", "before_relaxation": {"space_group": "Pc", "cell": {"a": 7.556, "b": 6.452, "c": 14.574, "beta": 121.23}, "sites": [["Ba", "2a", 0, 0.1407, 0], ["Al", "2a", 0.0733, 0.3463, 0.3164], ["Al", "2a", 0.3305, 0.1349, 0.8208], ["Al", "2a", 0.5577, 0.3379, 0.304], ["Al", "2a", 0.5623, 0.4901, 0.0431], ["Se", "2a", 0.0007, 0.0005, 0.2641], ["Se", "2a", 0.236, 0.3924, 0.5004], ["Se", "2a", 0.2373, 0.4784, 0.7371], ["Se", "2a", 0.472, 0.0114, 0.2268], ["Se", "2a", 0.5533, 0.1367, 0.0043], ["Se", "2a", 0.7458, 0.474, 0.7389], ["Se", "2a", 0.775, 0.353, 0.4914]]}}, "measured": ["Measured at 93 K: a = 7.556 Å, b = 6.452 Å, c = 14.574 Å and β = 121.23° (Mei et al., Dalton Transactions, 2011; COD 7015593). The relaxed volume is 1.6% smaller. In the measured cell, the relaxed fractional coordinates put every atom within 0.13 Å of its measured place."], "notes_on_the_results": {"notes": ["Relaxed BaAl₄Se₇: space group Pc, 24 atoms in the primitive cell, 24.91 Å³ per atom, 4.43 g/cm³", "Neighbours: Ba has 12 Se at 3.32 to 4.23 Å and 9 Al at 4.24 to 4.47 Å [BaSe₁₂ anticuboctahedron; 1 more Se at 5.07 Å]. Al1, Al2, Al3 and Al4 have 4 Se at 2.33 to 2.46 Å [AlSe₄ tetrahedron, angles 97 to 127°]. Se1, Se2, Se4 and Se5 have 2 Al at 2.33 to 2.36 Å (98 to 101° apart) and 2 Ba (1 at 3.32 to 3.45 and 1 at 3.93 to 4.23 Å). Se3 and Se6 have 3 Al at 2.40 to 2.46 Å and 1 Ba at 3.73 to 3.74 Å. Se7 has 2 Al at 2.35 and 2.38 Å (100° apart) and 2 Ba at 3.57 Å. The shortest Al–Al distance is 3.55 Å.", "Formation energy: −1.090 eV per atom, from bcc Ba (space group Im-3m), fcc Al (space group Fm-3m) and trigonal Se (space group P3_121).", "Magnetism: no moments survive from a start with parallel spins.", "Band gap (LDA): 2.39 eV, direct, at the zone-boundary point k = (0, 0.5, 0). Here k is in the reciprocal axes of the conventional cell."]}, "run_times": {"this_calculation": ["The learned potential PET-MAD, first guess at the structure, which DFT may not use (24 atoms): 9 s on 4 vCPUs (AMD EPYC).", "LDA single point (24 atoms, 18 k-points, spin-polarised): 29 s on 4 vCPUs (AMD EPYC).", "LDA single point (24 atoms, 80 k-points): 18 s on 16 vCPUs (AMD EPYC).", "LDA relaxation (24 atoms, 18 k-points, 7 steps): 44 s on 16 vCPUs (Intel Xeon).", "LDA single point with band energies, 2 runs (24 atoms, 18 k-points): 15 s (bands at 21 k-points) and 22 s (bands at 57 k-points) on 16 vCPUs (AMD EPYC).", "Together these used 29 vCPU-minutes."]}}